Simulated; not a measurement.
{"formula": "CaFeV(P2O7)2", "space_group": "P1", "property": "infrared spectrum", "method": {"name": "r²SCAN+U (U = 2.5 eV on Fe and 1 eV on V), from the harmonic vibrations at Γ and the Born charges, with those charges from Berry phases, and with the electronic permittivity in HSE06", "program": "dft", "known_error": "In our tests of r²SCAN on 200 measured infrared and Raman lines of 41 crystals, half of the frequencies were within 1.6% and nine in ten within 7%, soft ones worst, but no intensity was compared with a measurement; none of those tests was on a magnet."}, "notes": ["In our tests HSE06's electronic permittivity was 5% below the measured one in MnO, and 7 to 25% below PBEsol+U's in four oxides.", "By symmetry, the optical modes are 60A, seen in both Raman and infrared spectra.", "Only a few kinds of bond are examined in naming a mode's motion, so it may also stretch others.", "The lines are at their harmonic, transverse frequencies. Stability away from Γ wasn't calculated. Intensities are areas, averaged over directions and for a mole of the formula as it's written. A relative one has the largest as 100. Only the main shares of the kinetic energy are given.", "The remaining notes are on the crystal's structure and ground state.", "In our tests on oxides, the gap in r²SCAN with a U missed measured ones by 0.5 eV on average, and was about as often too wide as too narrow.", "r²SCAN+U can choose the wrong magnetic order, or give one to a crystal that really has none."], "caution": "The crystal's structure or ground state is in some doubt; see the notes after the results.", "structure": {"cell": {"a": 4.842, "b": 7.149, "c": 7.947, "alpha": 89.17, "beta": 88.82, "gamma": 73.11}, "sites": [["Ca", "1a", -0.0103, -0.0062, 0.0139], ["Fe", "1a", 0.012, 0.0052, 0.5646], ["V", "1a", 0.5688, 0.4749, 0.0732], ["P", "1a", 0.025, 0.6168, 0.8318], ["P", "1a", 0.1817, 0.2548, 0.2743], ["P", "1a", 0.4067, 0.2294, 0.7636], ["P", "1a", 0.5721, 0.8573, 0.3305], ["O", "1a", 0.0679, 0.2372, 0.4486], ["O", "1a", 0.1903, 0.6453, 0.9895], ["O", "1a", 0.1914, 0.1093, 0.7774], ["O", "1a", 0.235, 0.4529, 0.7198], ["O", "1a", 0.3642, 0.0345, 0.2143], ["O", "1a", 0.3749, 0.3855, 0.2626], ["O", "1a", 0.4009, 0.8448, 0.4887], ["O", "1a", 0.5454, 0.231, 0.9355], ["O", "1a", 0.6236, 0.1678, 0.6238], ["O", "1a", 0.6334, 0.6902, 0.2104], ["O", "1a", 0.7598, 0.5554, 0.8751], ["O", "1a", 0.8453, 0.9192, 0.3553], ["O", "1a", 0.9497, 0.293, 0.1392], ["O", "1a", 0.9527, 0.8107, 0.738]], "relaxed_in": "r²SCAN+U (U = 2.5 eV on Fe and 1 eV on V)", "starting_structure": "a calculated one from the Alexandria database"}, "values": {"infrared_active_lines": 60, "strongest_line_cm-1": 1128, "its_intensity_km_per_mol": 2028, "total_intensity_km_per_mol": 19353, "highest_polar_longitudinal_frequency_cm-1": 1283, "lines": [{"frequency_cm-1": 70, "symmetry": "A", "relative_intensity": 2, "raman_active": true, "kinetic_energy": "O 64%, P 23%"}, {"frequency_cm-1": 113, "symmetry": "A", "relative_intensity": 4, "raman_active": true, "kinetic_energy": "Ca 64%, O 22%"}, {"frequency_cm-1": 120, "symmetry": "A", "relative_intensity": 1, "raman_active": true, "kinetic_energy": "O 75%"}, {"frequency_cm-1": 140, "symmetry": "A", "relative_intensity": 2, "raman_active": true, "kinetic_energy": "O 52%, Ca 22%"}, {"frequency_cm-1": 147, "symmetry": "A", "relative_intensity": 2, "raman_active": true, "kinetic_energy": "O 68%"}, {"frequency_cm-1": 160, "symmetry": "A", "relative_intensity": 1, "raman_active": true, "kinetic_energy": "O 74%"}, {"frequency_cm-1": 173, "symmetry": "A", "relative_intensity": 3, "raman_active": true, "kinetic_energy": "O 57%, Ca 16%, Fe 16%"}, {"frequency_cm-1": 175, "symmetry": "A", "relative_intensity": 2, "raman_active": true, "kinetic_energy": "O 65%, Ca 16%"}, {"frequency_cm-1": 189, "symmetry": "A", "relative_intensity": 3, "raman_active": true, "kinetic_energy": "O 67%, Fe 19%"}, {"frequency_cm-1": 194, "symmetry": "A", "relative_intensity": 1, "raman_active": true, "kinetic_energy": "O 64%, P 15%"}, {"frequency_cm-1": 204, "symmetry": "A", "relative_intensity": 6, "raman_active": true, "kinetic_energy": "O 59%, Ca 19%"}, {"frequency_cm-1": 209, "symmetry": "A", "relative_intensity": 5, "raman_active": true, "kinetic_energy": "O 67%"}, {"frequency_cm-1": 213, "symmetry": "A", "relative_intensity": 1, "raman_active": true, "kinetic_energy": "O 65%, P 16%"}, {"frequency_cm-1": 223, "symmetry": "A", "relative_intensity": 7, "raman_active": true, "kinetic_energy": "O 73%"}, {"frequency_cm-1": 238, "symmetry": "A", "relative_intensity": 3, "raman_active": true, "kinetic_energy": "O 59%, Fe 21%"}, {"frequency_cm-1": 243, "symmetry": "A", "relative_intensity": 4, "raman_active": true, "kinetic_energy": "O 71%", "motion": "bends P₂O₇ groups"}, {"frequency_cm-1": 252, "symmetry": "A", "relative_intensity": 2, "raman_active": true, "kinetic_energy": "O 66%, Fe 16%"}, {"frequency_cm-1": 260, "symmetry": "A", "relative_intensity": 3, "raman_active": true, "kinetic_energy": "O 57%"}, {"frequency_cm-1": 278, "symmetry": "A", "relative_intensity": 16, "raman_active": true, "kinetic_energy": "O 52%, V 22%"}, {"frequency_cm-1": 289, "symmetry": "A", "relative_intensity": 4, "raman_active": true, "kinetic_energy": "O 53%, Fe 18%"}, {"frequency_cm-1": 294, "symmetry": "A", "relative_intensity": 1, "raman_active": true, "kinetic_energy": "O 51%, V 29%"}, {"frequency_cm-1": 300, "symmetry": "A", "relative_intensity": 25, "raman_active": true, "kinetic_energy": "O 70%, Fe 19%"}, {"frequency_cm-1": 330, "symmetry": "A", "relative_intensity": 38, "raman_active": true, "kinetic_energy": "O 54%, V 40%"}, {"frequency_cm-1": 336, "symmetry": "A", "relative_intensity": 4, "raman_active": true, "kinetic_energy": "O 73%", "motion": "bends P₂O₇ groups"}, {"frequency_cm-1": 356, "symmetry": "A", "relative_intensity": 8, "raman_active": true, "kinetic_energy": "O 73%", "motion": "bends P₂O₇ groups"}, {"frequency_cm-1": 372, "symmetry": "A", "relative_intensity": 4, "raman_active": true, "kinetic_energy": "O 76%", "motion": "bends P₂O₇ groups"}, {"frequency_cm-1": 383, "symmetry": "A", "relative_intensity": 5, "raman_active": true, "kinetic_energy": "O 81%, P 16%", "motion": "bends P₂O₇ groups"}, {"frequency_cm-1": 394, "symmetry": "A", "relative_intensity": 23, "raman_active": true, "kinetic_energy": "O 78%", "motion": "bends P₂O₇ groups"}, {"frequency_cm-1": 414, "symmetry": "A", "relative_intensity": 3, "raman_active": true, "kinetic_energy": "O 79%", "motion": "bends P₂O₇ groups"}, {"frequency_cm-1": 425, "symmetry": "A", "relative_intensity": 4, "raman_active": true, "kinetic_energy": "O 78%", "motion": "bends P₂O₇ groups"}, {"frequency_cm-1": 448, "symmetry": "A", "relative_intensity": 8, "raman_active": true, "kinetic_energy": "O 92%", "motion": "bends P₂O₇ groups"}, {"frequency_cm-1": 458, "symmetry": "A", "relative_intensity": 2, "raman_active": true, "kinetic_energy": "O 82%", "motion": "bends P₂O₇ groups"}, {"frequency_cm-1": 489, "symmetry": "A", "relative_intensity": 2, "raman_active": true, "kinetic_energy": "O 73%, P 24%", "motion": "bends P₂O₇ groups"}, {"frequency_cm-1": 493, "symmetry": "A", "relative_intensity": 0, "raman_active": true, "kinetic_energy": "O 75%, P 22%", "motion": "bends P₂O₇ groups"}, {"frequency_cm-1": 505, "symmetry": "A", "relative_intensity": 30, "raman_active": true, "kinetic_energy": "O 67%, P 29%", "motion": "bends P₂O₇ groups"}, {"frequency_cm-1": 523, "symmetry": "A", "relative_intensity": 8, "raman_active": true, "kinetic_energy": "O 72%, P 25%", "motion": "bends P₂O₇ groups"}, {"frequency_cm-1": 532, "symmetry": "A", "relative_intensity": 1, "raman_active": true, "kinetic_energy": "O 70%, P 28%", "motion": "bends P₂O₇ groups"}, {"frequency_cm-1": 534, "symmetry": "A", "relative_intensity": 26, "raman_active": true, "kinetic_energy": "O 68%, P 28%", "motion": "bends P₂O₇ groups"}, {"frequency_cm-1": 549, "symmetry": "A", "relative_intensity": 6, "raman_active": true, "kinetic_energy": "O 76%, P 21%", "motion": "bends P₂O₇ groups"}, {"frequency_cm-1": 563, "symmetry": "A", "relative_intensity": 8, "raman_active": true, "kinetic_energy": "O 76%, P 19%", "motion": "bends P₂O₇ groups"}, {"frequency_cm-1": 585, "symmetry": "A", "relative_intensity": 5, "raman_active": true, "kinetic_energy": "O 68%, P 28%", "motion": "bends P₂O₇ groups"}, {"frequency_cm-1": 603, "symmetry": "A", "relative_intensity": 7, "raman_active": true, "kinetic_energy": "O 72%, P 22%", "motion": "bends P₂O₇ groups"}, {"frequency_cm-1": 613, "symmetry": "A", "relative_intensity": 2, "raman_active": true, "kinetic_energy": "O 61%, P 37%", "motion": "bends P₂O₇ groups"}, {"frequency_cm-1": 624, "symmetry": "A", "relative_intensity": 13, "raman_active": true, "kinetic_energy": "O 72%, P 24%", "motion": "bends P₂O₇ groups"}, {"frequency_cm-1": 729, "symmetry": "A", "relative_intensity": 15, "raman_active": true, "kinetic_energy": "O 52%, P 46%", "motion": "stretches P–O symmetrically"}, {"frequency_cm-1": 767, "symmetry": "A", "relative_intensity": 2, "raman_active": true, "kinetic_energy": "O 50%, P 49%", "motion": "stretches P–O symmetrically"}, {"frequency_cm-1": 849, "symmetry": "A", "relative_intensity": 53, "raman_active": true, "kinetic_energy": "O 84%, P 16%", "motion": "stretches P–O antisymmetrically"}, {"frequency_cm-1": 941, "symmetry": "A", "relative_intensity": 33, "raman_active": true, "kinetic_energy": "O 78%, P 22%", "motion": "stretches P–O"}, {"frequency_cm-1": 990, "symmetry": "A", "relative_intensity": 45, "raman_active": true, "kinetic_energy": "O 68%, P 32%", "motion": "stretches P–O antisymmetrically"}, {"frequency_cm-1": 1012, "symmetry": "A", "relative_intensity": 49, "raman_active": true, "kinetic_energy": "O 88%", "motion": "stretches P–O"}, {"frequency_cm-1": 1027, "symmetry": "A", "relative_intensity": 27, "raman_active": true, "kinetic_energy": "O 73%, P 27%", "motion": "stretches P–O antisymmetrically"}, {"frequency_cm-1": 1029, "symmetry": "A", "relative_intensity": 11, "raman_active": true, "kinetic_energy": "O 76%, P 23%", "motion": "stretches P–O"}, {"frequency_cm-1": 1042, "symmetry": "A", "relative_intensity": 56, "raman_active": true, "kinetic_energy": "O 76%, P 24%", "motion": "stretches P–O"}, {"frequency_cm-1": 1082, "symmetry": "A", "relative_intensity": 42, "raman_active": true, "kinetic_energy": "O 65%, P 35%", "motion": "stretches P–O antisymmetrically"}, {"frequency_cm-1": 1089, "symmetry": "A", "relative_intensity": 68, "raman_active": true, "kinetic_energy": "O 73%, P 26%", "motion": "stretches P–O"}, {"frequency_cm-1": 1105, "symmetry": "A", "relative_intensity": 10, "raman_active": true, "kinetic_energy": "O 69%, P 31%", "motion": "stretches P–O"}, {"frequency_cm-1": 1128, "symmetry": "A", "relative_intensity": 100, "raman_active": true, "kinetic_energy": "O 59%, P 41%", "motion": "stretches P–O antisymmetrically"}, {"frequency_cm-1": 1157, "symmetry": "A", "relative_intensity": 63, "raman_active": true, "kinetic_energy": "O 61%, P 38%", "motion": "stretches P–O antisymmetrically"}, {"frequency_cm-1": 1175, "symmetry": "A", "relative_intensity": 64, "raman_active": true, "kinetic_energy": "O 64%, P 36%", "motion": "stretches P–O antisymmetrically"}, {"frequency_cm-1": 1256, "symmetry": "A", "relative_intensity": 11, "raman_active": true, "kinetic_energy": "O 59%, P 41%", "motion": "stretches P–O antisymmetrically"}]}, "ground_state": {"method": "r²SCAN+U", "program": "dft", "energy_above_hull_meV_per_atom": 18, "magnetic_order": "ferrimagnetic", "kind_of_order_is_decided_in_this_method": false}, "notes_on_the_results": {"notes": ["The Born charges, as means over directions and each element's atoms, are 2.45 for Ca, 3.87 for Fe, 3.83 for V, 3.93 for P and −1.85 for O. A line's dipole needn't follow from the mean Born charges, since their principal values run from 2.84 to 4.85 for P and from −3.59 to −0.89 for O.", "The remaining notes are on the crystal's structure and ground state.", "The magnetic order is undecided, since the lowest states are too close to rank with confidence."]}, "run_times": {"this_property": ["r²SCAN+U finite-difference Γ-point phonons with their ground state (21 atoms, 96 k-points, spin-polarised): 3.5 h on 16 vCPUs (Intel Xeon).", "r²SCAN+U single point with Berry-phase polarisation, 127 runs (21 atoms, 240 k-points, spin-polarised): 40 s to 4.2 min each on 16 vCPUs, summing to 3.8 h.", "HSE06 single point (21 atoms, 36 k-points, spin-polarised): 16 min on 16 vCPUs (Intel Xeon).", "HSE06 DFPT permittivity and Born charges with their ground state (21 atoms, 36 k-points, further k-points of its own for the field's response, spin-polarised): 9.5 min on 32 vCPUs (Intel Xeon).", "Together these used 126 vCPU-hours."]}}